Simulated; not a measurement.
{"formula": "TiV4Al5", "space_group": "P4/mmm", "property": "Bader charges", "method": {"name": "r²SCAN, with Bader's analysis of the density", "program": "our DFT code", "known_error": "In our tests on over 100 crystals, our DFT code's and VASP's mean charges of an element differed by 0.01 e in the median, and by about 0.3 e at most, in perchlorates, where our DFT code's match a calculation with all the electrons."}, "notes": ["Sites are numbered by element in the order of the structure's list, and are given only where an element's atoms differ by 0.05 e or more.", "A Bader charge is not an oxidation state: in a salt it's usually smaller, and in an alloy it also counts how the atoms share the space.", "Our own script averages the atoms' charges, and gives any maximum of the density on a bond between two like atoms of a non-metal or metalloid to those atoms.", "Electrons between the atoms, as in an electride, count as an atom's unless the density has a maximum there."], "caution": "The crystal's structure or ground state is in some doubt; see the notes after the results.", "structure": {"cell": {"a": 2.709, "c": 20.119}, "sites": [["Ti", "1a", 0, 0, 0], ["V", "2g", 0, 0, 0.2015], ["V", "2g", 0, 0, 0.4029], ["Al", "1d", 0.5, 0.5, 0.5], ["Al", "2h", 0.5, 0.5, 0.1042], ["Al", "2h", 0.5, 0.5, 0.3022]], "relaxed_in": "r²SCAN", "starting_structure": "a calculated one from the Alexandria database"}, "values": {"mean_charges_e": {"Ti": 0.71, "V": 0.25, "Al": -0.34}, "charges_of_unlike_sites_e": {"Al1": -0.19, "Al2": -0.46, "Al3": -0.3}, "mean_basin_volumes_Å3": {"Ti": 12.6, "V": 13.7, "Al": 16.0}}, "ground_state": {"method": "r²SCAN", "program": "our DFT code", "energy_above_hull_meV_per_atom": 54, "magnetic_order": "antiferromagnetic"}, "notes_on_the_results": {"notes": ["The remaining notes are on the crystal's structure and ground state.", "Only some starts reach its moments, and DFT often gives such a metal moments that the real one lacks, so this one's may not be real."]}, "run_times": {"this_property": ["Our DFT code, r²SCAN single point with Bader charges (20 atoms, 648 k-points, spin-polarised): 59 s on 16 vCPUs (AMD EPYC)."]}}